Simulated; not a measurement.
{"formula": "C2H3O3PPb", "space_group": "R-3", "property": "effective masses", "method": {"name": "r²SCAN+rVV10 without spin–orbit coupling or phonons, as the bare bands' conductivity masses, averaged over each edge's carriers at 300 K", "program": "The DFT code and BoltzTraP2 26.3.1"}, "notes": ["A carrier's mass is the harmonic mean over directions.", "The distance to the next band is the least at one k-point, among the states within 0.1 eV of the edge.", "A density-of-states mass gives the effective density of states at 300 K, and can lie under the conductivity mass where a band isn't parabolic.", "Spin–orbit coupling on its heavy atoms can change the masses markedly.", "Coordinates of k are in the reciprocal axes of the conventional cell.", "The remaining notes are on the crystal's structure and ground state.", "The gap in r²SCAN+rVV10 is typically 20 to 30% too narrow, by our tests."], "caution": "Some of these results are doubtful; see the notes after them.", "values": {"electron_mass_mₑ": 9.3, "electron_masses_by_direction_mₑ": {"in the ab plane": 9.5, "along c": 8.8}, "electron_density_of_states_mass_mₑ": 7.3, "effective_density_of_conduction_states_at_300_K_per_cm3": 5e+20, "conduction_bottom_at": "near k = (1, −0.94, 0.17)", "distance_to_the_next_conduction_band_eV": 0.18, "hole_mass_mₑ": 3.3, "hole_masses_by_direction_mₑ": {"in the ab plane": 5.3, "along c": 1.9}, "hole_density_of_states_mass_mₑ": 3.0, "effective_density_of_valence_states_at_300_K_per_cm3": 1.3e+20, "valence_top_at": "zone-boundary point k = (0, 1, 0.5)", "distance_to_the_next_valence_band_eV": 0.01}, "structure": {"cell": {"a": 19.703, "c": 6.841}, "sites": [["Pb", "18f", 0.0487, 0.4464, 0.3603], ["H", "18f", 0.0267, 0.0761, 0.3141], ["H", "18f", 0.0359, 0.8973, 0.8329], ["H", "18f", 0.0901, 0.8755, 0.3521], ["C", "18f", 0.0174, 0.1212, 0.2505], ["C", "18f", 0.0705, 0.1968, 0.2708], ["P", "18f", 0.0578, 0.4516, 0.8382], ["O", "18f", 0.009, 0.4045, 0.0137], ["O", "18f", 0.0159, 0.761, 0.9468], ["O", "18f", 0.0117, 0.474, 0.6973]], "relaxed_in": "r²SCAN+rVV10", "starting_structure": "a measured one from the Crystallography Open Database"}, "ground_state": {"method": "r²SCAN+rVV10", "program": "dft", "energy_above_hull_meV_per_atom": 142, "magnetic_order": "none"}, "notes_on_the_results": {"on_the_method": {"known_error": "We have no test on bands as narrow as its electrons' and holes', whose masses depend strongly on the functional, and whose real carriers often hop as small polarons."}}, "run_times": {"this_property": ["r²SCAN+rVV10 single point with band energies, 5 runs (60 atoms, 16 k-points): from 10 s (bands at 1 k-point) to 1.9 min (bands at 320 k-points) on 16 vCPUs (AMD EPYC), summing to 5.8 min.", "BoltzTraP2, band interpolation and Boltzmann transport (60 atoms, 12 bands, 155 irreducible k-points): 5 s on 4 vCPUs (AMD EPYC).", "Together these used 93 vCPU-minutes."]}}